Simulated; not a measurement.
{"fragment": "Ti(CH3)Br3", "formula": "TiCH3Br3", "face": "Al₃Ti(110)", "about": "Part of a network of reactions for the thermal atomic layer deposition of Al3Ti on itself. The slab was cut from the crystal at rev-vdW-DF2's lattice (a = 3.833, c = 8.610 Å), and is 8.1 Å thick, with its lowest 57% of atoms held and Al outermost. In rev-vdW-DF2 it had the lowest surface energy of 23 endings of 9 low-index faces that aren't polar, each in its smallest cell, at chemical potentials midway between those of the film's equilibria with its two neighbouring solids. In rev-vdW-DF2's tests of this slab with Cl, CO and an adatom, a finer k-mesh than the energies' moved an energy of adsorption by up to 0.03 eV (1.9%), a wider cell (where the site was the same) by 0.007 eV (0.5%), and more held layers by 0.07 eV (4.5%), where the percentages are of those energies' mean size.", "method": "Plane-wave PAW DFT. rev-vdW-DF2 made the structures and vibrations, from starts that learned potentials proposed, and r²SCAN+rVV10, optB88-vdW and RPBE are single points on those structures. optB88-vdW is close kin to rev-vdW-DF2, so their agreement shows little, and RPBE has no dispersion, so it binds large fragments too weakly. A star marks what is adsorbed. Each fragment is alone in its cell on a clean face, where a film that grows is crowded and rough. Energies are electronic, with no zero-point energy unless they say so. The slab is Al66Ti18, with its lowest 48 atoms held, in a cell of 1.40 nm² by 25 Å, with a dipole correction. Its k-mesh is 2×2 shifted for structures and 3×3 shifted for energies, which are extrapolated from a Gaussian smearing of 0.2 eV. Each energy had a search for lower electronic states. rev-vdW-DF2's also tested for a magnet, and the other methods have spin only where it found one. Free molecules and solids were relaxed in rev-vdW-DF2 too, in cells and meshes of their own, and each method has one cutoff for them and the slab. Atoms count as bonded within 1.22 times the sum of their covalent radii plus 0.1 Å, and hollows of different stacking aren't told apart. Wavenumbers are with the slab held still, so by the reduced mass the stretch of a bond to one of its atoms is too low, by up to about half where that atom is much the lighter.", "search": "The learned potential PET-MAD relaxed 112 starts, which were made by docking it at random sites. It then tried 96 changes to the lowest. Another learned potential relaxed 144 more starts. DFT relaxed 2 of the proposed structures.", "known_errors": ["Against 9 binding energies of H, O and small molecules on Ru, Rh and Ir, derived from measurements, the mean absolute error was 0.33 eV (29% of the mean size) in rev-vdW-DF2, 0.49 (43%) in r²SCAN+rVV10, 0.33 (29%) in optB88-vdW and 0.29 (25%) in RPBE. In rev-vdW-DF2, all of them were too strong. RPBE's error is mostly that of NH₃ and two alkanes, which it binds too weakly or not at all. In rev-vdW-DF2, 7 differences between them of over 0.2 eV (0.61 on average) were 25% off, and 100% had the right sign. So rev-vdW-DF2 missed our pass mark (0.2 eV and 25%, with differences under 50% off and 85% right in sign). Trends between faces are barely tested. No measured case had a halogen, a precursor or a large ligand, or was on Mo or a compound.", "In all 26 whole reactions that were checked against tabulated enthalpies (of metal halides, carbonyls and RuO₄), all four methods put the way from the gaseous precursor to the film too far uphill, by a mean 1.6 to 1.9 eV a molecule (47% to 57% of the mean size). Their spread doesn't show this error, and how it's shared among the steps is unknown.", "A random 75 early fragments were searched again, about three times as hard and from another seed. In rev-vdW-DF2 that found a state over 0.1 eV lower (3% of a mean formation energy) in 6 of them, by at most 0.8 eV. The larger ones among them had had about 50 to 65 starts on PET-MAD, where later ones have 112."], "first_starts_that_became_something_else_on_PET-MAD": {"Ti(CH3)Br2* + Br*": 1}, "formation_energy_eV": {"reaction": "Ti(solid) + 3 HBr(g) + CH4(g) → Ti(CH3)Br3* + 2 H2(g)", "rev-vdW-DF2": -5.22, "r²SCAN+rVV10": -5.55, "optB88-vdW": -5.46, "RPBE": -3.76, "range": "1.79 eV, 36% of their mean size (0.33 eV without RPBE)", "signs": "agree"}, "in_rev-vdW-DF2": {"bonded": "Ti to 4 Al and 1 Ti; Br to 1 Al (×3); C to 1 Al", "bonds_to_the_slab_Å": {"Ti1–Ti(s)": [2.76], "Ti1–Al(s)": [2.78, 2.96, 3.03, 3.05], "Br2–Al(s)": [2.52], "Br3–Al(s)": [2.5], "Br4–Al(s)": [2.57], "C5–Al(s)": [2.14]}, "own_bonds_Å": {"Ti1–Br2": 2.62, "Ti1–Br3": 2.64, "Ti1–Br4": 2.59, "Ti1–C5": 2.35, "C5–H6": 1.1, "C5–H7": 1.11, "C5–H8": 1.1}, "bader_charge_e": -1.61, "bader_charges_e": {"Ti1": 1.17, "Br2": -0.69, "Br3": -0.71, "Br4": -0.69, "C5": -0.72, "H6": 0.03, "H7": -0.01, "H8": 0.01}, "work_function_eV": {"clean": 4.3, "with_it": 4.42}, "d_band_centre_of_the_bonded_atoms_when_clean_eV": 1.23, "largest_move_of_a_slab_atom_Å": 0.16, "poses_and_their_eV_above_it_on_the_structures_mesh": [["Ti to 4 Al and 1 Ti; Br to 1 Al (×3); C to 1 Al", 0.0], ["Ti to 5 Al; Br to 1 Al (×3); C to 1 Al", 0.57]], "structure_Å": "Ti1 0.00 0.00 1.55; Br2 1.75 -1.70 2.50; Br3 1.63 1.82 2.55; Br4 -1.84 1.58 2.46; C5 -1.48 -1.68 2.26; H6 -1.36 -2.76 2.46; H7 -0.94 -1.20 3.11; H8 -2.54 -1.41 2.41; Ti(s) 0.06 0.10 -1.21; Al(s) -1.33 -2.01 0.15; Al(s) 1.44 2.26 0.09; Al(s) 1.46 -2.08 0.03; Al(s) -1.33 2.26 0.04"}, "run_times": ["a search for a fragment's poses with the learned potential PET-MAD (92 atoms): 705 s on 16 vCPUs (Intel Xeon).", "relaxations with a learned potential, and not DFT (92 atoms): 22 s on one shared H100.", "rev-vdW-DF2 relaxation of a slab, 3 runs (84 to 92 atoms): 22 to 152 s each on 16 vCPUs (AMD EPYC).", "rev-vdW-DF2 single point on a slab, with a search for lower electronic states, 3 runs (84 to 92 atoms): 16 to 286 s each on 16 vCPUs (AMD EPYC).", "r²SCAN+rVV10 single point on a slab, with a search for lower electronic states, 2 runs (84 to 92 atoms): 87 to 268 s each on 16 vCPUs (AMD EPYC).", "optB88-vdW single point on a slab, with a search for lower electronic states, 2 runs (84 to 92 atoms): 23 to 152 s each on 16 vCPUs (AMD EPYC, Intel Xeon).", "RPBE single point on a slab, with a search for lower electronic states, 2 runs (84 to 92 atoms): 21 to 58 s each on 16 vCPUs (AMD EPYC).", "rev-vdW-DF2 force constants of an adsorbate by finite differences in the DFT code, 2 runs (92 atoms): 680 to 794 s each on 16 vCPUs (AMD EPYC, Intel Xeon)."]}